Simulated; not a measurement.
{"formula": "K3Y3TiSe8", "space_group": "R-3m", "property": "orbital make-up of the electronic states", "method": {"name": "r²SCAN+rVV10, with Löwdin's projections of the states", "program": "our DFT code", "known_error": "In our tests on 61 crystals, our DFT code and VASP agreed within 0.05 eV on a centre and 1 point on a share nine times in ten, but another choice of orbitals often changes a share by 10 to 60% of itself, and typically moves a centre by 0.1 eV, or by 0.3 for an early metal's d and 0.7 for a metal's p."}, "notes": ["Our DFT code projects the states on free atoms' orbitals, made orthogonal by Löwdin's method, and our own script averages over energy, so counts and shares are approximate.", "A shell's centre is the mean energy of the middle 80% of its filled states, over all its element's atoms, and its marks are the means around their 10% and 90% points. Its count includes its share of the bonds, so a formally empty shell has one too.", "Energies are from the valence-band top, and states are counted down to −17 eV. A shell may have gaps between its marks, so its centre is a mean and needn't be a level. Weight in a distant band can pull a mark far out, and the centre too.", "The shares of the highest filled and the lowest empty state are means over any states that are degenerate with them. Those within 0.3 eV can differ, since a flatter band nearby can outweigh that state.", "The rest of the states lies in shells that aren't named, such as most elements' outer s, or in no orbital, as between the atoms. Most metals' empty p shells aren't projected on, so their neighbours' counts and shares take in part of that weight.", "The d shell of Y is wide enough to take in part of the neighbours' states, so its weight in the filled states can be too high.", "These states are calculated without spin–orbit coupling, which would split Se 4p.", "The remaining notes are on the crystal's structure and ground state.", "The gap in r²SCAN+rVV10 is typically 20 to 30% too narrow, by our tests."], "values": {"filled_shells": {"K 3p": {"electrons_per_atom": 6.0, "centre_eV": -13.36, "lower_mark_eV": -13.5, "upper_mark_eV": -13.0}, "Y 4d": {"electrons_per_atom": 1.8, "centre_eV": null, "lower_mark_eV": null, "upper_mark_eV": -1.2}, "Ti 3d": {"electrons_per_atom": 2.5, "centre_eV": -2.3, "lower_mark_eV": null, "upper_mark_eV": -1.5}, "Se 4p": {"electrons_per_atom": 4.8, "centre_eV": -1.84, "lower_mark_eV": -3.1, "upper_mark_eV": -0.7}}, "shares_within_0.3_eV_of_the_valence_band_top_percent": {"Se 4p": 94, "Y 4d": 3, "Ti 3d": 1, "the rest": 2}, "shares_within_0.3_eV_of_the_conduction_band_bottom_percent": {"Ti 3d": 80, "Se 4p": 11, "Y 4d": 5, "the rest": 4}, "shares_of_the_highest_filled_state_percent": {"Se 4p": 99, "the rest": 1}, "shares_of_the_lowest_empty_state_percent": {"Ti 3d": 75, "Y 4d": 12, "Se 4p": 9, "the rest": 5}}, "structure": {"cell": {"a": 8.102, "c": 23.09}, "sites": [["K", "9d", 0.5, 0, 0.5], ["Y", "9e", 0.5, 0, 0], ["Ti", "3a", 0, 0, 0], ["Se", "6c", 0, 0, 0.2637], ["Se", "18h", 0.154, 0.846, 0.065]], "relaxed_in": "r²SCAN+rVV10", "starting_structure": "a calculated one from the Alexandria database"}, "ground_state": {"method": "r²SCAN+rVV10", "program": "our DFT code", "energy_above_hull_meV_per_atom": 49, "magnetic_order": "none"}, "notes_on_the_results": {"notes": ["Part of Y 4d lies far down, among the s bands, which pull its lower mark down to −11.1 eV, and can pull its centre too, which comes out at −2.94 eV, so neither is given as a value.", "Part of Ti 3d lies far down, among the s bands, which pull its lower mark down to −5.3 eV, so that isn't given as a value.", "The highest energy at which K 3p holds most of the states is −13.26 eV, and the next band begins 0.55 eV above that."]}, "run_times": {"this_property": ["Our DFT code, r²SCAN+rVV10 single point with density of states (15 atoms, 4×4×4 k-mesh, 9×9×9 k-mesh for the density of states): 64 s on 16 vCPUs (Intel Xeon)."]}}